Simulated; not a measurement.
{"formula": "HfS2", "space_group": "Fd-3m", "property": "point defect", "of": {"defect": "F on S's site"}, "method": {"name": "r²SCAN supercell at one k-point, searched from several starting structures in PBEsol, corrected for its size, and set against HSE06's band edges", "program": "VASP 6.6.1, with our DFT code for the band edges and the permittivity, and pydefect 0.10.1 for the correction"}, "notes": ["Charges from +1 to −1 were calculated, in a supercell of 48 atoms whose images lie 10.4 Å apart. There, at one mean-value k-point, away from Γ, VASP relaxed seven defect structures with PBEsol, and then, with r²SCAN, the best at each charge that the defect held. A relaxation stops, often at its first step in the second functional, once it is predicted to gain under 4 meV more in the first or 8 meV in the second, and that gain is counted. One that runs out of steps may have up to 50 meV left. The size correction (after Kumagai and Oba) uses a static permittivity of 34.", "Only the nearest neighbours are listed, so longer bonds may be left out."], "caution": "Some of these results are doubtful; see the notes after them.", "values": {"host_band_gap_eV": 1.43, "stable_charges": [1, 0], "transition_levels": [{"charges": "+1/0", "above_valence_band_eV": 1.43, "below_conduction_band_eV": 0.0, "kind": "shallow donor"}], "formation_energy_with_fermi_level_at_valence_band_top_eV": {"+1": -0.96, "0": 0.47}, "formation_energy_with_fermi_level_in_mid_gap_eV": -0.25, "growth_for_these_energies": {"favours_the_defect": "most", "chemical_potentials_from_elements_at_0_K_eV": {"F": -4.7, "S": -1.92}, "in_equilibrium_with": ["solid HfF₄ from the Materials Project", "solid Hf₅S₈ (structure by analogy)"]}}, "structure": {"origin_choice": 2, "cell": {"a": 10.359}, "sites": [["Hf", "16c", 0, 0, 0], ["S", "32e", 0.246, 0.246, 0.246]], "relaxed_in": "r²SCAN", "starting_structure": "a calculated one from the Alexandria database"}, "ground_state": {"method": "r²SCAN", "program": "our DFT code", "energy_above_hull_meV_per_atom": 9, "magnetic_order": "none"}, "notes_on_the_results": {"notes": ["Aligned by the mean electrostatic potential, HSE06's valence-band top lies 0.30 eV below r²SCAN's, and its conduction-band bottom 0.16 eV above r²SCAN's, whose gap is 0.97 eV with the supercell's settings. These values leave out spin–orbit coupling, which narrows the ground state's gap by 0.05 eV. Unless it is said below, a deep level stays put while those edges move, so its depth changes by that edge's shift.", "The level (+1/0) is shallow: no deeper state of its electron was found by a search that began in PBEsol, and a hydrogen-like model with a calculated band mass of 0.37 free-electron masses binds it by under 0.01 eV.", "At a charge of +1, it has 3 Hf at 2.28 to 2.39 Å, where S had 3 Hf at 2.55 Å, and lies 0.6 Å off the site.", "At a charge of −1 the extra electrons spread widely from each of the search's usual starting structures that settled in PBEsol, whose conduction band lies too low. So two distorted starting structures were relaxed again at a k-point where that band lies 0.43 eV higher. None gave a settled structure with those electrons localised in the gap. A DX centre isn't ruled out.", "F₂ is taken as no richer than at 1000 K and 1 bar, and all else is at 0 K. With the Fermi level less than 0.96 eV above the valence-band top its energy is below zero, so it would form until it had pushed the Fermi level back.", "The remaining notes are on the crystal's structure and ground state.", "The crystal lies 9 meV per atom above another structure of this formula, one from the Materials Project in space group P-3m1.", "At its size, the gap in r²SCAN is typically 20 to 40% too narrow, by our tests, and can be under half the real one."], "on_the_method": {"known_error": "Twenty donors' levels were 0.15 eV from measured ones on average, but the seven deeper than 0.1 eV were 0.4 off and the worst 1.4; formation energies were 0.5 eV off for Schottky and Frenkel pairs, nearly all in halides, and a like calculation of neutral oxygen vacancies was 0.8 eV off."}}, "run_times": {"this_property": ["Our DFT code, HSE06 single point (12 atoms, 4×4×4 k-mesh): 33 s on 16 vCPUs (AMD EPYC).", "Our DFT code, r²SCAN single point with band energies (12 atoms, 4×4×4 k-mesh, bands at 4 k-points): 11 s on 4 vCPUs (AMD EPYC).", "Our DFT code, r²SCAN DFPT Γ-point phonons, permittivity and Born charges with their ground state (12 atoms, 5×5×5 k-mesh, further k-points of its own for the field's response): 56 s on 16 vCPUs (AMD EPYC).", "pydefect, finite-size charge corrections, 6 runs: 2 to 3 s each on 4 vCPUs (AMD EPYC), summing to 16 s.", "Its runs, timed or not, include those on the perfect crystal, and any on an element, but not those behind its hull of competing phases."]}}